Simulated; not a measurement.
{"film": "amorphous Ga–Zn oxide (Ga:Zn = 1:1)", "defect": "an oxygen vacancy", "method": "Plane-wave PAW DFT in VASP 6.6.1, with the potentials In_d, Ga_d_GW, Zn, O and H, at 450 eV, in a periodic amorphous cell of about 72 metal atoms, made self-consistent at the one k-point (¼, ¼, ¼). Each run begins with a rough one in PBEsol, which in a charged cell gives a BRMIX warning, as it starts from neutral atoms. Every run is a single point at a structure that r²SCAN relaxed in our DFT code, in a cell that a learned potential had quenched. A defect's structure is a minimum from a search about one site. It needn't be the lowest there, nor its charge the stable one. The cell has one defect for about 100 O, and a uniform background cancels any charge. Its O are matched to the perfect film's by the least movement, which also names any vacant site, and a distance from the defect is from the nearest of that site and its H. r²SCAN and LAK are meta-GGAs, and HSE06 is a screened hybrid. A shift is a core electron's binding energy, as XPS sees it, less its element's mean in the perfect cell. An initial-state shift has no hole, and is that of the depth of r²SCAN's 1s level, for the metals too. A shift with the hole comes from the cost in total energy of taking an electron from one atom's O 1s, In 3d, Ga 2p or Zn 2p shell and out of the cell, while the valence electrons relax, without spin, and the atoms and the other core electrons are held. That cost less the 1s level's depth is set against its mean over eight O, or two atoms of that metal, drawn at random from the perfect cell, and the difference is added to the initial-state shift. A defect's cell is aligned with the perfect one on the levels of the half of the atoms that lie furthest from the defect. The atoms described are any hydroxyl's O, the nearest metal to any H on metal and, where electrons are trapped, the nearby metal or pair of metals whose spheres gain most s electrons in r²SCAN. Beside an H, those must also match the metals that hold the electrons in our DFT code. If that leaves no O or no metal, the most changed one is added, which is that within 4 Å whose 1s level the defect moves most, up or down. In, Ga and Zn count as bonded to O within 2.65, 2.35 and 2.5 Å, and to H within 2.45, 2.2 and 2.25, and H to O within 1.3.", "film's_making": "The film is modelled by 8 cubic, periodic and stoichiometric cells of 162 atoms, with no surface and no hydrogen of their own. A learned potential cooled each from a melt, at 10 K/ps from 1,900 to 700 K, at no pressure. r²SCAN relaxed the cells to zero pressure, though a cube keeps a shear stress of about 1 GPa, and aged them: it put a vacancy (neutral, and +2) or a proton at each O, or a hydride beside each metal atom, relaxed, undid that and relaxed again, and kept any form that was over 0.04 eV lower with no O–O or metal–metal bond. A wider search can still find lower ones. A sputtered or ALD film isn't made so, and its structure may differ.", "known_errors": "An initial-state shift can have the wrong sign beside a defect: in our first 450 or so defects, r²SCAN's hole added 0.4 to 1.0 eV at a hydroxyl, and took 0.3 to 1.0 eV from a metal with trapped electrons, 0.2 ± 0.1 from a hydride's metal and 0.1 ± 0.2 from an O beside a vacancy. Beside a charged defect that was alone, with no free carriers, the shifts would be roughly 0.2 eV higher for each positive charge and lower for each negative one, which can be 100% of them, and that isn't added. The few drawn atoms leave the zero of the shifts with a hole unsure by about 0.04 eV, or 8% of a shift of 0.5 eV. In five defects' cells, a cutoff of 600 eV or four k-points moved r²SCAN's shifts by at most 0.01 eV, or 2% of their mean size. Between gases, such shifts were within about 5% of those of PySCF with all electrons, though each metal had only two or three gases. No larger cell was tried, and no second code has repeated a film.", "lab_check": "Against hydroxyls' measured O 1s shifts in eight crystalline hydroxides and oxyhydroxides, r²SCAN's were 14% (0.16 eV) off on average, mostly too small, which passes our bar of 25%. LAK's and HSE06's were 12% off. In amorphous InGaZnO₄, ZnGa₂O₄ and ZnAl₂O₄, seven separations of O 1s from a metal's line, less the same in that metal's own oxide, were 92% (0.23 eV) off in r²SCAN, which misses that bar, though the sources themselves scatter by 0.1 to 0.3 eV. The shifts of metal–metal bonds in GaSe and InSe had the right sign and were 33% too small, but are too few for a test. No shift at a vacancy or a hydride was checked.", "series": "XPS shifts: oxygen vacancies in amorphous Ga–Zn oxide (Ga:Zn = 1:1)", "cell": {"name": "cell 5, site 79, from a later search", "atoms_with_no_defect": "Ga36 Zn36 O90", "side_Å": 12.7, "film's_density_g/cm³": 5.17}, "charge": "+2", "metals_about_the_vacant_site_in_the_perfect_film": "Ga3", "atoms_within_4_Å_of_the_defect_or_described_below,_by_their_numbers_in_this_cell,_xyz_in_Å": "the vacant site: 0.00 0.00 0.00; O 85: 0.33 -0.31 1.40; Ga 32: 1.35 1.04 0.68; O 140: 0.88 1.31 -1.07; Ga 13: -0.88 1.13 -1.69; Ga 22: -0.31 -1.98 1.52; O 99: -2.01 -0.34 -1.93; O 142: 0.67 -2.82 0.22; Zn 67: -0.52 0.83 2.78; O 144: 0.73 2.15 2.00; O 76: -1.65 2.49 -0.77; O 83: 3.21 1.04 0.47; O 155: -0.32 0.91 -3.48; O 132: -2.38 0.61 2.68; Zn 45: 1.40 0.10 -3.51; O 104: -1.87 -2.36 2.29; Zn 46: 2.15 -2.51 -1.84; Zn 61: 2.17 2.38 -2.15", "about_this_form": ["The film doesn't go back once this defect is undone, so its changes include a lasting rearrangement."], "atoms": [{"line": "O 1s of atom 76", "is": "the most changed O within 4 Å", "neighbours_(and_how_many_O_each_metal_has)": "Ga at 1.81 Å (4 O), Zn at 1.87 Å (3 O), Zn at 1.93 Å (4 O)", "from_the_defect_Å": 3.08, "in_the_perfect_film": "Ga at 1.81 Å (4 O), Zn at 1.88 Å (4 O), Zn at 1.96 Å (4 O)", "moved_from_there_Å": 0.16, "initial-state_shift_in_r²SCAN_eV": -0.06, "of_which_the_change_from_the_perfect_film_eV": 0.68, "shift_with_the_hole_eV": {"r²SCAN": -0.01, "LAK": -0.03, "HSE06": -0.03}}, {"line": "Zn 2p of atom 61", "is": "the most changed metal within 4 Å", "neighbours": "O at 1.91, 1.92, 1.99 and 2.13 Å; nearest metal Zn at 2.77 Å", "from_the_defect_Å": 3.87, "in_the_perfect_film": "O at 1.91, 1.92, 1.93 and 2.09 Å; nearest metal Zn at 2.87 Å", "moved_from_there_Å": 0.18, "initial-state_shift_in_r²SCAN_eV": 0.31, "of_which_the_change_from_the_perfect_film_eV": 0.42, "shift_with_the_hole_eV": {"r²SCAN": 0.31, "LAK": 0.3, "HSE06": 0.3}}], "other_atoms_within_4_Å": {"columns": "the atom (and its neighbours), its distance from the defect in Å, its initial-state shift in r²SCAN, and the change in that from the perfect film, in eV", "rows": ["O 85 (Ga2Zn) 1.47 -0.20 0.32", "Ga 32 (4 O) 1.83 0.14 -0.10", "O 140 (Ga2Zn, was GaZn2) 1.91 0.28 0.58", "Ga 13 (4 O) 2.22 0.14 0.35", "Ga 22 (4 O) 2.52 -0.05 0.05", "O 99 (Ga2Zn) 2.80 0.12 0.35", "O 142 (Ga2Zn) 2.91 0.15 0.06", "Zn 67 (4 O) 2.95 -0.12 0.06", "O 144 (Ga2Zn) 3.03 -0.10 -0.18", "O 83 (Ga3) 3.40 0.55 -0.11", "O 155 (GaZn3) 3.61 0.11 -0.18", "O 132 (GaZn2) 3.64 -0.49 0.00", "Zn 45 (4 O) 3.78 0.02 -0.13", "O 104 (GaZn2) 3.78 -0.35 -0.01", "Zn 46 (3 O) 3.78 0.09 -0.37"]}, "initial-state_shifts_in_r²SCAN_of_the_cell's_89_O": {"mean_change_from_the_perfect_film_of_the_10_within_4_Å_eV": 0.15, "greatest_eV": {"here": 1.44, "at_the_same_sites_in_the_perfect_film": 1.25}, "number_over_+0.8_eV": {"here": 2, "at_the_same_sites_in_the_perfect_film": 1}}, "rough_addition_to_the_shifts_beside_the_defect_if_it_were_alone,_with_no_background_or_free_carriers,_as_a_point_charge_in_the_film's_calculated_static_permittivity_eV": 0.48, "mean_seconds_for_one_hole_on_16_vCPUs,_with_the_last_two_starting_from_r²SCAN's_orbitals": {"the start in PBEsol": 190, "r²SCAN": 238, "LAK": 270, "HSE06": 2138}, "run_times": ["r²SCAN ground state, with core levels and field gradients, in VASP, 2 runs (161 to 162 atoms): 427 to 818 s each on 16 vCPUs (AMD EPYC, Intel Xeon).", "single points with a core hole in r²SCAN, then LAK, then HSE06, in VASP, 2 runs (161 atoms): 2,634 to 3,040 s each on 16 vCPUs (AMD EPYC).", "LAK ground state, with core levels and field gradients, in VASP (161 atoms): 586 s on 16 vCPUs (AMD EPYC).", "HSE06 ground state, with core levels and field gradients, in VASP (161 atoms): 3,369 s on 16 vCPUs (AMD EPYC)."]}